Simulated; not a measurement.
{"formula": "CaPdO3", "space_group": "P2_1/m", "property": "refractive index and optical absorption", "method": {"name": "r²SCAN by independent particles, moved to HSE06's gap, without excitons, local fields, phonons or spin–orbit coupling", "program": "dft", "known_error": "In our tests on 54 crystals with direct gaps over 1.2 eV, it missed the refractive index measured below the gap by 3% on average, while Abbe numbers were about a quarter too high, and absorption near the edge was often only half the measured."}, "notes": ["The onsets share the error of HSE06's gap. We have no test on such crystals, and in our tests on nine compounds of Pd, Pt or Ir without moments, none an oxide, fluoride or chloride, HSE06 missed the measured gap by 0.3 eV on average, either way.", "Coordinates of k are in the reciprocal axes of the conventional cell."], "caution": "Some of these results are doubtful; see the notes after them.", "structure": {"cell": {"a": 8.906, "b": 3.127, "c": 12.464, "beta": 102.61}, "sites": [["Ca", "2e", 0.0083, 0.25, 0.3498], ["Ca", "2e", 0.3337, 0.25, 0.0573], ["Ca", "2e", 0.3921, 0.25, 0.3387], ["Pd", "2e", 0.0045, 0.25, 0.8948], ["Pd", "2e", 0.3569, 0.25, 0.8062], ["Pd", "2e", 0.7325, 0.25, 0.4583], ["O", "2e", 0.1235, 0.25, 0.78], ["O", "2e", 0.1183, 0.25, 0.1776], ["O", "2e", 0.1235, 0.25, 0.5453], ["O", "2e", 0.4107, 0.25, 0.5408], ["O", "2e", 0.5835, 0.25, 0.8089], ["O", "2e", 0.6066, 0.25, 0.0849], ["O", "2e", 0.6551, 0.25, 0.2947], ["O", "2e", 0.7871, 0.25, 0.6208], ["O", "2e", 0.8795, 0.25, 0.0148]], "relaxed_in": "r²SCAN", "starting_structure": "a guess, made by putting other elements into another crystal's structure, and relaxing or resizing it with learned potentials"}, "values": {"refractive_index_at_long_wavelengths": 2.65, "electronic_permittivity": 7.02, "refractive_index_at_589_nm": 2.93, "refractive_index_at_589_nm_by_polarisation": {"at 32° from a": 2.82, "at 20° from c": 2.9, "along b": 3.07}, "birefringence_at_long_wavelengths": 0.23, "birefringence_at_589_nm": 0.243, "abbe_number": null, "onset_of_direct_absorption_at_1_per_μm_eV": 2.28, "onset_above_band_gap_eV": 0.51, "onset_of_direct_absorption_at_10_per_μm_eV": 2.93, "direct_absorption_at_589_nm_per_μm": 0, "efficiency_of_an_ideal_solar_cell_0.5_μm_thick_by_direct_absorption_percent": 12.0}, "ground_state": {"method": "r²SCAN", "program": "dft", "energy_above_hull_meV_per_atom": 0, "magnetic_order": "none"}, "notes_on_the_results": {"notes": ["Every transition is moved up by 1.22 eV, which makes the least direct gap 2.26 eV, as in HSE06. The band gap in HSE06 is 1.77 eV, and without phonons nothing is absorbed between the two.", "The transition across r²SCAN's least direct gap, at a point near k = (0.04, 0.39, −0.27), is weak: its Kane energy 2|p|²/m is 0.01 eV, as a mean over polarisations. The first transition at that point whose mean Kane energy is 1 eV or more lies 2.77 eV higher.", "Some polarisation reaches 1 per μm at 2.26 eV, and at 2.36 eV all of them do, a spread of 0.11 eV. The first polarisation lies nearly perpendicular to the ab plane and the last along b, 90° apart.", "Up to 9 eV, the mean ε₂, smoothed by 0.1 eV, has peaks of 9.6 at 3.9 eV and 10 at 5.0 eV.", "The mean index rises by 0.3143 from 656 to 486 nm, for an Abbe number of 6.2, which doesn't count, since the crystal absorbs at or near those wavelengths.", "Sunlight (AM1.5G) offers 20.3 mA/cm² above the band gap of 1.77 eV, of which a film 500 nm thick on a mirror, with no reflection at its front, absorbs 8.9 by direct transitions. With only the radiative loss of a perfect absorber with that gap, a film's efficiency would be 12.0%. With so indirect a gap a real film also absorbs with a phonon's help, as silicon does, and could be far more efficient. That is as uncertain as the absorption near the edge.", "The shift exceeds the gap that it corrects, so the strength of the absorption near the edge is uncertain.", "The remaining notes are on the crystal's structure and ground state.", "An estimate puts this formula's other structure higher. It rests on a stored DFT result in the DFT code's r²SCAN+rVV10, shifted by a fit to the scale of the DFT code's r²SCAN. Only the shift depends on a structure that a learned potential relaxed.", "In our tests on compounds of Rh, Ir, Pd, Pt or Au with oxygen or a halogen, so narrow a gap in r²SCAN was typically 45 to 65% narrower than HSE06's, which may itself be too wide."]}, "run_times": {"this_property": ["HSE06 single point with band energies (30 atoms, 54 k-points, bands at 10 k-points): 85 s on 16 vCPUs (AMD EPYC).", "r²SCAN single point with independent-particle optics (30 atoms, 96 k-points, 48-point k-mesh for the optics, 277 bands, k·p interpolation between the k-points): 57 s on 16 vCPUs (AMD EPYC).", "r²SCAN single point with independent-particle optics (30 atoms, 96 k-points, 1 k-point for the optics, 97 empty bands): 25 s on 16 vCPUs (AMD EPYC).", "Together these used 45 vCPU-minutes."]}}